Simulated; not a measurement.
{"formula": "BaAgB3S6", "space_group": "Cc", "property": "band gap under pressure", "method": {"name": "r²SCAN, from cells of slightly less and more volume with the shape and atoms relaxed, at 0 K", "program": "dft", "known_error": "In our tests of r²SCAN on nine mostly stiff crystals without moments, the gap's dE/d ln V was on average 1.0 eV from the measured one and its dE/dP 7 meV per GPa, though a soft crystal's error per GPa can be many times that."}, "notes": ["The remaining notes are on the crystal's structure and ground state.", "r²SCAN puts Cu's and Ag's filled d levels too high, so such a compound's gap is typically 0.6 to 1.1 eV too narrow, and can close."], "structure": {"cell": {"a": 15.335, "b": 8.971, "c": 8.278, "beta": 118.25}, "sites": [["Ag", "4a", 0, 0.1153, 0], ["Ba", "4a", 0.1608, 0.372, 0.4633], ["B", "4a", 0.2026, 0.0449, 0.8953], ["B", "4a", 0.3294, 0.3174, 0.9184], ["B", "4a", 0.4194, 0.0085, 0.9891], ["S", "4a", 0.0244, 0.3953, 0.0317], ["S", "4a", 0.089, 0.0365, 0.3587], ["S", "4a", 0.2093, 0.2479, 0.8814], ["S", "4a", 0.3029, 0.0832, 0.4341], ["S", "4a", 0.3263, 0.4912, 0.3588], ["S", "4a", 0.4422, 0.2083, 0.9982]], "relaxed_in": "r²SCAN", "starting_structure": "a guess, made by putting other elements into another crystal's structure, and relaxing or resizing it with learned potentials"}, "values": {"gap_slope_with_pressure_meV_per_GPa": -61.0, "gap_slope_with_log_volume_eV": 1.27, "least_direct_gap_slope_with_log_volume_eV": 1.65, "hydrostatic_bulk_modulus_GPa": 20.9}, "ground_state": {"method": "r²SCAN", "program": "dft", "energy_above_hull_meV_per_atom": 0, "band_gap_eV": 2.59, "magnetic_order": "none"}, "notes_on_the_results": {"notes": ["With 2% less and more volume (steps of 0.02 in ln V), and the shape and atoms relaxed, the pressure changes by +0.43 and −0.40 GPa, which is a bulk modulus of 20.9 GPa. Each 1% of volume changes a by 0.01%, b by 0.07% and c by 0.72%, and the angles too.", "The r²SCAN gap changes by −24 meV when squeezed and by +27 meV when stretched, so dE/d ln V is 1.27 eV and dE/dP is −61.0 meV per GPa.", "The least direct gap changes by −34 meV when squeezed and by +32 meV when stretched, so its dE/d ln V is 1.65 eV and its dE/dP is −79.3 meV per GPa."]}, "run_times": {"this_property": ["r²SCAN relaxation in a fixed cell, 7 runs (22 atoms, 96 k-points): from 40 s (4 steps) to 87 s (7 steps) on 16 vCPUs (AMD EPYC), summing to 6.5 min.", "r²SCAN single point with band energies, 3 runs (22 atoms, 24 k-points, bands at 37 k-points): 17 to 18 s each on 16 vCPUs (AMD EPYC), summing to 53 s.", "Together these used 2.0 vCPU-hours."]}}